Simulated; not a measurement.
{"film": "amorphous In–Ga oxide (In:Ga = 2:1)", "defect": "one H in an oxygen vacancy", "series": "Single H atoms in oxygen vacancies in amorphous In–Ga oxide (In:Ga = 2:1), from site to site", "method": "Plane-wave PAW DFT in our DFT code, at the one k-point (¼, ¼, ¼) and at the film's own fixed lattice. r²SCAN found the structures, with the middle of a smooth cutoff at 330 eV in the searches and then at 540 eV. HSE06, DD-PBE0 and HISS are single points at those structures, at 510 eV. DD-PBE0 has 1/ε∞ = 0.259 of exact exchange, by the film's calculated ε∞, and HISS is a double range-separated hybrid. An even number of electrons was relaxed without spin, and then tested for a lower magnetic state in r²SCAN, but in the hybrids only at saddles with a narrow gap. \"HSE06, relaxed\" is no single point, but has each structure converged again in HSE06. At each charge DFT relaxed starting structures about the site, and for a full shell that stayed there a learned potential proposed more. The lowest form at the site was taken, which needn't be the lowest in the cell. Where hops were searched, it then settled, step by step, into any lower minimum that it reaches with its electrons kept, either over less than 0.2 eV or, if that minimum is no hop away, by a way no higher than its lowest hop. Values are for the settled form unless they say otherwise. Only forms with the H on metal were searched, and a hydroxyl beside trapped electrons may lie lower. Further electrons count as the defect's if a metal within 4.2 Å of the H has a good share of them, so their trap may be a new bond beside it. Some starts at −1 moved metals or an O by 1 to 3 Å to make room for one, and how fast such a form arises is unknown. The learned potential followed up only the first round of those starts, and only where that gave a new or lower form. A formation energy has the Fermi level at the conduction edge, counts O from ½O₂ and H from ½H₂ at rest, and has Kumagai and Oba's correction for a charge's images. A level (q/q′) is the Fermi level at which those charges tie. Levels are counted from the same method's conduction edge in the perfect cell, with its atoms at rest, so a negative one is in the gap and a positive one in the band. That edge is at Γ, from a 2×2×2 mesh. Electrons that spread over more than a quarter of the atoms are the band's, and give no value. Atoms' shares and charges, lengths and harmonic wavenumbers are r²SCAN's. A free energy adds the ideal gas and three modes for each atom that comes or goes, and no other change in the film's vibrations or edges. To see whether the glass itself had relaxed, each full shell's form was undone, with any missing O put back in the best of up to 25 holes. A form one hop away wasn't, and may include such a gain. It's the end of one of the lowest few hops, and others may end lower. In, Ga and Zn count as bonded to O within 2.65, 2.35 and 2.5 Å, and to H within 2.45, 2.2 and 2.25. A bond to O is broken or made if it passes that by 0.15 Å on both sides. Coordinates are in Å from the O, the vacant site, the H or the middle of two H.", "film's_making": "The film is modelled by 8 cubic, periodic and stoichiometric cells of 180 atoms, with no surface and no hydrogen of their own. A learned potential cooled each from a melt, at 10 K/ps from 1,900 to 700 K, at no pressure. r²SCAN relaxed the cells to zero pressure, though a cube keeps a shear stress of about 1 GPa, and aged them: it put a vacancy (neutral, and +2) or a proton at each O, or a hydride beside each metal atom, relaxed, undid that and relaxed again, and kept any form that was over 0.04 eV lower with no O–O or metal–metal bond. A wider search can still find lower ones. A sputtered or ALD film isn't made so, and its structure may differ.", "known_errors": "At 34 sites r²SCAN's search was repeated with twice the effort and another seed. Of their 60 forms, 49 kept their energy within 0.05 eV. Seven came out lower, by up to 0.4 eV (about 30% of r²SCAN's gap), and four higher, by up to 0.75. Forms in five compositions were relaxed again in cells eight times as large, in r²SCAN at the lower cutoff and with no new search. Some bare vacancies then gave their electrons to the band, and fell by 0.4 to 1.5 eV (30% of r²SCAN's gap or more), so the small cell can hold forms that a film wouldn't. They were all three neutral ones whose filled level lay within 0.3 eV of the conduction edge, three of 13 from there to 0.7, and seven of nine at +1 within 0.6, but none of 13 deeper forms. With electrons kept at the defect, 39 levels moved by 0.05 eV (root mean square; 4% of that gap), and 81 formation energies by 0.06, but 20 others, in which more than five atoms move over 0.5 Å, by 0.18 (15%). At the same structures, 16 r²SCAN levels differed in VASP by 0.04 eV, and 40 formation energies by 0.07 (root mean squares; 3 and 5% of the gap). From each method's conduction edge, 29 levels lay on average 0.57 eV higher in r²SCAN than in the RPA with G₀W₀'s edge, and 0.40 higher in HSE06 (19 and 14% of G₀W₀'s gap). DD-PBE0's and HISS's differed from the RPA's by 2 and 5% of it (root mean squares), though their gaps are 17% wider. Those tests were made before starts that rearrange the film were added at −1. With about twice the starts, that form's energy then stayed within 0.05 eV at 11 of 16 sites, fell at two, by up to 0.7 eV (about half of r²SCAN's gap), and rose at three, by up to 0.5. In cells eight times as large, 20 forms with two electrons trapped beside one H were relaxed again too. Five of the nine whose filled level lay over r²SCAN's conduction edge or within 0.3 eV of it gave them to the band, but none of 11 deeper ones. With their electrons kept, their levels moved by 0.05 eV (root mean square; 3% of r²SCAN's gap). ", "lab_check": "We found no measured thermodynamic level or formation energy of this defect in an amorphous film, so those and their trends with composition are unchecked. In crystalline ZnO, r²SCAN makes H on an O site a shallow donor, as is observed. Five of hydrogen's harmonic wavenumbers in crystalline ZnO and In₂O₃ were 5.3% from measured ones in r²SCAN (root mean square, with the stretches' anharmonicity taken out), which just misses our bar of 5%. This defect's two were 8% low and 5% high. HSE06's gap of amorphous InGaZnO₄ is 21% under measured ones, and DD-PBE0's and HISS's are 8 to 9% over.", "cell": {"atoms": "In48 Ga24 O108", "side_Å": 13.11, "film's_density_g/cm³": 6.44}, "site": "cell 8, site 146 (In4), an O that was chosen at random, apart from its cell's others", "that_O_in_the_perfect_film": {"its_metals_(and_how_many_O_each_has)": "In at 2.07 Å (7 O), In at 2.20 Å (6 O), In at 2.22 Å (6 O), In at 2.44 Å (6 O)", "Bader_charge_e": -1.28, "electron's_potential_energy_over_the_mean_at_O_eV": 0.4, "atoms_within_3.5_Å_xyz": "O 0.00 0.00 0.00; In -0.26 1.54 1.36; In -0.18 -1.90 1.10; In 1.92 0.47 -1.02; In -2.24 -0.24 -0.94; O -1.31 -2.19 -0.72; O -2.13 1.68 0.10; O 0.85 -0.71 -2.51; O -1.34 -0.43 2.37; O 1.88 2.06 0.49; O 3.03 -0.65 0.27; O 1.23 2.09 -2.20; O 1.09 0.84 3.01; O 1.47 -2.98 -0.11; In 0.37 -2.73 -2.05; O 1.25 -1.77 2.71"}, "cell's_gap_eV": {"r²SCAN": 1.36, "HSE06": 2.33, "DD-PBE0": 3.1, "HISS": 3.3, "HSE06, relaxed": 2.37}, "calculated_static_permittivity_in_the_correction": 14.8, "charges": [{"charge": "+1", "starting_structures": "28", "hydrogen_is": "H on metal", "hydrogen": [{"nearest_O_Å": 2.411, "its_metals": "In at 1.91 Å (6 O), In at 2.14 Å (5 O), In at 2.40 Å (5 O)", "Bader_charge_e": -0.47}], "from_the_chosen_site_Å": 0.61, "film's_change": {"furthest_move": "O by 1.16 Å", "move_over_0.5_Å": "7 O, 2 In and 1 Ga", "bonds_broken": "7 In–O and 2 Ga–O", "bonds_made": "5 In–O and 1 Ga–O"}, "atoms_within_3.5_Å_xyz": "H 0.00 0.00 0.00; In -0.55 1.62 0.83; In -0.61 -1.88 0.82; In 1.64 0.60 -1.65; O -1.62 -0.15 1.78; O -0.22 -0.27 -2.43; O 1.49 2.13 -0.13; O 2.56 -0.56 -0.27; O -1.65 -2.05 -1.04; O 0.79 1.05 2.56; O -2.31 1.71 -0.55; O 0.86 -1.61 2.35; In 2.39 -0.06 1.78; In -2.53 -0.18 -1.59; O 1.05 -2.91 -0.35", "H's_wavenumbers_cm⁻¹": [1255, 987, 684], "formation_energy_eV": {"r²SCAN": 2.28, "HSE06": 2.01, "DD-PBE0": 2.35, "HISS": 2.38, "HSE06, relaxed": 2.02}, "of_which_the_images'_correction_in_r²SCAN_eV": 0.05, "to_add_for_a_free_energy_eV": {"note": "Those two gases can't be in equilibrium together. In H₂, water sets a far lower potential for O, which wasn't calculated."}}, {"charge": "0", "starting_structures": "3, of which 3 gave electrons to the conduction band", "no_form": "r²SCAN found none here, and the hybrids weren't tried."}, {"charge": "−1", "starting_structures": "96, of which 82 gave electrons to the conduction band and 4 trapped their charge elsewhere in the film", "hydrogen_is": "H on metal", "hydrogen": [{"nearest_O_Å": 2.533, "its_metals": "In at 1.92 Å (6 O), In at 2.00 Å (5 O)", "Bader_charge_e": -0.49}], "trapped_electrons": {"of_the_highest_filled_level": "Ga with 3 O has 21% (and gains 0.71 e), In with 5 O has 14% (and gains 0.45 e)", "closest_of_those_metals": "Ga–In at 2.84 Å, against 3.53 in the perfect film"}, "from_the_chosen_site_Å": 0.5, "film's_change": {"furthest_move": "O by 3.02 Å", "move_over_0.5_Å": "2 O, 2 Ga and 1 In", "bonds_broken": "2 In–O and 2 Ga–O", "bonds_made": "3 In–O and 1 Ga–O"}, "atoms_within_3.5_Å_xyz": "H 0.00 0.00 0.00; In -0.45 1.60 0.96; In -0.53 -1.77 0.76; O -1.57 -0.20 1.98; O 1.54 2.08 0.23; O -1.57 -1.81 -1.12; In 2.33 0.69 -1.40; O -2.27 1.70 -0.31; O 0.76 -0.46 -2.78; O 0.91 0.92 2.71; O 1.19 -2.74 -0.48; O 1.00 -1.68 2.33; In -2.81 0.00 -1.52; In 2.55 -0.12 1.95; In 0.09 -2.42 -2.43; Ga 2.89 -1.86 -0.28", "H's_wavenumbers_cm⁻¹": [1284, 1045, 638], "trapped_electrons'_Kohn–Sham_level_eV": {"r²SCAN": -0.28, "HSE06": -0.84, "DD-PBE0": -1.57, "HISS": -1.43, "HSE06, relaxed": -0.88}, "formation_energy_eV": {"r²SCAN": 6.38, "HSE06": 6.02, "DD-PBE0": 5.7, "HISS": 6.02, "HSE06, relaxed": 5.99}, "of_which_the_images'_correction_in_r²SCAN_eV": 0.09, "to_add_for_a_free_energy_eV": {"note": "Those two gases can't be in equilibrium together. In H₂, water sets a far lower potential for O, which wasn't calculated."}}], "level_(+1/−1)_from_the_conduction_edge_eV": {"r²SCAN": 2.05, "HSE06": 2.0, "DD-PBE0": 1.68, "HISS": 1.82, "HSE06, relaxed": 1.98}, "stable_charge_at_the_conduction_edge,_before_any_hop": {"r²SCAN": "+1", "HSE06": "+1", "DD-PBE0": "+1", "HISS": "+1", "HSE06, relaxed": "+1"}, "those_methods_agree_on_it": true, "formation_energy_of_this_site's_vacancy_with_no_H,_before_any_settling_elsewhere,_by_charge_eV": {"+2": {"r²SCAN": 1.27, "HSE06": 1.06, "DD-PBE0": 1.73, "HISS": 1.71, "HSE06, relaxed": 1.09}}, "energy_of_filling_it_from_H₂,_for_each_H,_with_electrons_at_the_conduction_edge_eV": {"from charge +2 to +1": {"r²SCAN": 1.01, "HSE06": 0.95, "DD-PBE0": 0.61, "HISS": 0.68, "HSE06, relaxed": 0.93}}, "repeats": [{"method": "Exact exchange with RPA correlation in our DFT code, on r²SCAN's orbitals, with a screening cutoff of 200 eV and at the same k-point and structures. The program warns of so coarse a mesh, but in one InGaZnO₄ cell a 2×2×2 one moved a level and two barriers by under 0.01 eV (about 1% of a barrier). The gap and the edge are G₀W₀'s, on r²SCAN, with a 2×2×2 mesh and a screening cutoff of 100 eV, and the images' correction is r²SCAN's.", "cell's_gap_eV": 2.57, "level_(+1/−1)_from_the_conduction_edge_eV": 1.66}], "notes": ["At charge +1, the film doesn't go back once the defect is undone, but in r²SCAN stays 0.14 eV over where it began.", "At charge −1, in r²SCAN, the highest filled level lies over the conduction edge or within 0.3 eV of it, so in a larger cell the band may take its electrons.", "At charge −1, a start whose charge was trapped further off, and so doesn't count as this defect's, lay 2.0 eV lower in the search."], "note_on_the_runs": "A run of rough relaxations has up to four, with the time of all and the steps of the longest.", "run_times": ["rough r²SCAN relaxations of a search, in our DFT code, 21 runs (180 atoms): 43 to 597 s each on 8 vCPUs (AMD EPYC).", "relaxations with a learned potential, and not DFT (180 atoms): 7 s on one shared H100.", "rough r²SCAN relaxations of a search, in our DFT code, 40 runs (180 atoms): 148 to 3,724 s each on 4 vCPUs (AMD EPYC, AMD EPYC 9755, Intel Xeon).", "r²SCAN relaxation and single point, in our DFT code, 4 runs (180 atoms): 170 to 331 s each on 8 vCPUs (AMD EPYC, AMD EPYC 9755).", "single points in HSE06, DD-PBE0, HISS, with the search for lower states, in our DFT code, 2 runs (180 atoms): 38 s each on one H200.", "HSE06 relaxation and single point, in our DFT code, 2 runs (180 atoms): 20 to 21 s each on one H200.", "r²SCAN force constants by finite differences, in our DFT code, 3 runs (180 atoms): 171 to 303 s each on 8 vCPUs (AMD EPYC, AMD EPYC 9755).", "single points in HSE06, DD-PBE0, HISS, with the search for lower states, in our DFT code (180 atoms): 42 s on one H100.", "HSE06 relaxation and single point, in our DFT code (180 atoms): 25 s on one H100.", "the molecule O₂ in each method, in our DFT code (2 atoms): 82 s on one H200.", "the molecule H₂ in each method, in our DFT code (2 atoms): 61 s on one H200.", "single point with r²SCAN, then GW, in our DFT code (180 atoms): 41 s on one H200.", "single point with r²SCAN, then the RPA, in our DFT code (180 atoms): 95 s on one H200.", "single point with r²SCAN, then the RPA, in our DFT code (180 atoms): 312 s on one H100.", "single points in r²SCAN, HSE06, DD-PBE0, HISS, with the search for lower states, in our DFT code (180 atoms): 149 s on one H200.", "single points in HSE06, with the search for lower states, in our DFT code (180 atoms): 36 s on one H200."]}